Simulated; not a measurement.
{"formula": "Ta2WZn", "space_group": "P4/mmm", "property": "orbital make-up of the electronic states", "method": {"name": "r²SCAN, with Löwdin's projections of the states", "program": "our DFT code", "known_error": "In our tests on 61 crystals, our DFT code and VASP agreed within 0.05 eV on a centre and 1 point on a share nine times in ten, but another choice of orbitals often changes a share by 10 to 60% of itself, and typically moves a centre by 0.1 eV, or by 0.3 for an early metal's d and 0.7 for a metal's p."}, "notes": ["Our DFT code projects the states on free atoms' orbitals, made orthogonal by Löwdin's method, and our own script averages over energy, so counts and shares are approximate.", "A shell's centre is the mean energy of the middle 80% of its filled states, over all its element's atoms, and its marks are the means around their 10% and 90% points. Its count includes its share of the bonds, so a formally empty shell has one too.", "In our tests against measurement (in arXiv:1505.05245 and arXiv:2007.11150), r²SCAN put the d states of Zn and Cd 1.6 to 3.2 eV too high.", "Energies are from the Fermi level, and states are counted down to −17 eV. A shell may have gaps between its marks, so its centre is a mean and needn't be a level. Weight in a distant band can pull a mark far out, and the centre too.", "Densities of states are of both spins, and are converged to about 5%, except beside narrow peaks and in dips. Those at the Fermi level are averaged over about 0.1 eV, so beside a steep edge they take in its tail.", "The rest of the states lies in shells that aren't named, such as most elements' outer s, or in no orbital, as between the atoms. Most metals' empty p shells aren't projected on, so their neighbours' counts and shares take in part of that weight.", "These states are calculated without spin–orbit coupling, which would split Ta 5d and W 5d."], "structure": {"cell": {"a": 3.277, "c": 6.102}, "sites": [["Ta", "2g", 0, 0, 0.249], ["W", "1c", 0.5, 0.5, 0], ["Zn", "1d", 0.5, 0.5, 0.5]], "relaxed_in": "r²SCAN", "starting_structure": "a calculated one from the Alexandria database"}, "values": {"filled_shells": {"Ta 5d": {"electrons_per_atom": 4.2, "centre_eV": -2.39, "lower_mark_eV": -5.1, "upper_mark_eV": -0.6}, "W 5d": {"electrons_per_atom": 5.1, "centre_eV": -2.39, "lower_mark_eV": -4.4, "upper_mark_eV": -0.8}, "Zn 3d": {"electrons_per_atom": 9.9, "centre_eV": -7.41, "lower_mark_eV": -7.6, "upper_mark_eV": -7.1}}, "states_at_the_fermi_level_per_eV_per_atom": 0.29, "mean_states_per_eV_per_atom_in_ranges_from_the_fermi_level": {"−1.5 to 0 eV": 0.76, "−0.3 to 0 eV": 0.48, "0 to 0.3 eV": 0.27, "0 to 1.5 eV": 0.59}, "shares_at_the_fermi_level_percent": {"Ta 5d": 58, "W 5d": 19, "Zn 3d": 1, "the rest": 23}, "states_at_the_fermi_level_per_eV_per_atom_of_its_element": {"Ta 5d": 0.33, "W 5d": 0.22, "Zn 3d": 0.009}}, "ground_state": {"method": "r²SCAN", "program": "our DFT code", "energy_above_hull_meV_per_atom": 78, "magnetic_order": "none"}, "notes_on_the_results": {"notes": ["Within 1.5 eV of the Fermi level the density of states, per eV and atom and averaged over about 0.1 eV, is highest (1.07) at the lower end of that range. Within 1.5 eV of the Fermi level it is lowest (0.24) at +0.10 eV.", "The remaining notes are on the crystal's structure and ground state.", "Spin–orbit coupling takes the ground state's density of states at the Fermi level from 0.29 to 0.35 per eV per atom."]}, "run_times": {"this_property": ["Our DFT code, r²SCAN single point with density of states (4 atoms, 726 k-points, 4,400-point k-mesh for the density of states): 11 s on 4 vCPUs (AMD EPYC)."]}}